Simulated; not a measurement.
{"material": "amorphous SiO₂/largely crystalline HfO₂ with an oxide layer of 50% Dy and 50% Nd", "family": "dipole layers between amorphous silica and largely crystalline hafnia", "design": {"dopant": "Dy", "codopant": "Nd", "share": 50}, "added_cations_1e14_per_cm2": {"Dy": 3.63, "Nd": 3.63}, "method": "Learned potentials made this structure. NEP89 quenched the two films, and PET-MAD relaxed them, and then, with every mass set to 25 u, melted the middle of the stack at 5000 K, held it at 3200 K for 4.5 ps, cooled it to 1400 K in 9 ps and then to 100 K, and relaxed it. r²SCAN in our DFT code at 500 eV (PAW, Γ point, dipole correction) then relaxed it for up to 12 steps, towards 0.12 eV/Å. Atoms tagged 0 stayed where the potentials put them, and those tagged 2 moved as one body. The undoped stacks' and crystalline oxides' values were calculated beforehand in our DFT code, with the same PAW files. A threshold shift is the vacuum step of a blank, which is the same stack with a layer of HfO₂, less this stack's. The learned potential is poor for open 4f shells, so it melted Y in place of Dy, and only the DFT relaxation tells the two apart. There Dy is trivalent, with its 4f electrons held in the core, so their levels are left out of the gap. The learned potential is poor for open 4f shells, so it melted La in place of Nd, and only the DFT relaxation tells the two apart. There Nd is trivalent, with its 4f electrons held in the core, so their levels are left out of the gap.", "check_against_measurements": "This method missed its check: for six elements, differences between mean shifts were 0.32 V off, where 0.25 was allowed and predicting no change gives 0.44. That supports a large change's direction, and not its size. The other quantities are unchecked. Measured with Dy alone, in other stacks: about −0.25 V from a 1 nm cap, of which an unknown share reached the interface (Van Elshocht et al., Journal of Vacuum Science and Technology B 27, 209, 2009). No measured shift was compared for Nd.", "limits": "There is no silicon channel, gate metal or fixed charge, and the layer was put at the interface by hand. The potentials have no explicit long-range electrostatics. PET-MAD's energies favour large dipoles more than r²SCAN's do, so it probably exaggerates differences between layers. The slab's free faces can set its gap. The melt's height is fixed by an assumed volume for each oxide, which the added thickness mostly repeats.", "note": "This is one small glass. Its step scatters from glass to glass by 0.6 to 1.2 V, depending on the layer, so only the mean of many is a prediction. A state's shares are as our DFT code divides it among the atoms, and another division would give other shares.", "caution": "Some of these results are doubtful; see the notes after them.", "zero_of_the_shifts": "The blank only adds HfO₂ to HfO₂, which should shift nothing, yet its vacuum step lies 0.26 ± 0.05 V from that of the stack with no layer, for an unknown cause. So the zero of these shifts is unsure by about that much, and those from the blank were mostly more negative than the measured ones.", "threshold_shift_of_all_cells_V": {"mean": -0.592, "standard_error": 0.069, "cells": 128, "mean_from_the_stack_with_no_layer": -0.327}, "r2SCAN": {"vacuum_step_hafnia_less_silica_eV": -0.872, "slab_gap_eV": 4.16, "highest_filled_state_shares": {"O": 0.94, "Si": 0.01, "Hf": 0.0, "Dy": 0.02, "Nd": 0.03}, "lowest_empty_state_shares": {"O": 0.38, "Si": 0.0, "Hf": 0.6, "Dy": 0.0, "Nd": 0.02}, "threshold_shift_V": -0.805, "largest_force_left_eV_per_angstrom": 0.94, "dopants": {"Dy": {"effective_coordination_number": 5.07, "oxygen_bond_angstrom": 2.256, "share_of_its_oxygens_on_Si": 0.68, "share_of_its_oxygens_on_Hf": 0.26}, "Nd": {"effective_coordination_number": 5.26, "oxygen_bond_angstrom": 2.385, "share_of_its_oxygens_on_Si": 0.72, "share_of_its_oxygens_on_Hf": 0.39}}, "Si_O_Si_bridges": 37, "oxygens_on_one_Si": 22, "O_O_bonds": 0}, "structure_from_the_learned_potentials": {"cell_angstrom": [10.5, 10.5, 29.0], "elements": "O O O O Si O O Si Si Si O O Si O O O O Si Si O O O O O Si Si O Si O O O O O Si Si Si O Si Si Si Si O O O O O O Si O O O O O O O O O O Si Si Si O O Si O O Si O O O Si O O O Hf O O Hf O O O Hf O O Hf O Hf Hf O O O O Hf Hf Hf O O O Hf Hf O O O O O O O Hf Hf Hf Hf O O Hf Hf O O O O Hf O O Hf Hf O Hf O Hf O O O Hf O O O O O O Hf O O O O O O Dy O O O O Nd Dy Nd O Dy Nd O Dy O O Nd O O O", "tags": "01001011111001110110111010011010100000000111001001101010000100000110111021211212122221222112111221122222221111111222111112112112121212122222121111111111111111111111", "positions_angstrom": [[6.782, 2.084, 7.365], [6.057, 7.707, 11.219], [2.41, 1.189, 8.162], [6.141, 0.869, 5.125], [0.15, 7.298, 11.513], [6.708, 7.78, 6.393], [1.7, 7.328, 11.851], [10.368, 1.425, 11.337], [9.427, 6.297, 8.996], [6.658, 7.963, 15.173], [3.258, 9.117, 12.879], [4.824, 8.987, 5.246], [7.979, 6.825, 6.811], [4.95, 2.483, 11.94], [4.047, 6.452, 12.512], [10.372, 7.256, 9.938], [10.348, 5.186, 8.047], [2.328, 0.527, 9.617], [5.31, 6.323, 11.415], [9.706, 1.882, 7.767], [1.214, 1.357, 10.443], [8.502, 0.007, 13.448], [8.488, 5.413, 9.923], [5.014, 4.557, 7.562], [4.742, 2.117, 10.398], [10.426, 5.354, 6.431], [1.465, 5.712, 5.979], [3.433, 1.677, 16.344], [2.066, 9.457, 9.266], [2.702, 5.34, 8.257], [2.591, 2.502, 13.476], [10.083, 3.88, 5.875], [0.356, 0.519, 12.703], [9.359, 0.531, 8.601], [7.016, 2.098, 5.752], [4.957, 0.007, 5.853], [5.346, 5.989, 5.303], [6.513, 0.741, 8.222], [1.21, 9.049, 7.885], [5.143, 7.518, 5.913], [9.977, 2.309, 6.221], [4.67, 5.939, 9.95], [9.876, 8.622, 12.205], [4.564, 1.365, 15.237], [9.336, 6.486, 5.936], [7.905, 10.429, 8.24], [3.677, 0.822, 10.485], [2.366, 6.455, 7.13], [0.948, 1.643, 5.886], [7.587, 7.773, 13.842], [6.036, 1.292, 9.702], [7.331, 5.355, 7.001], [9.954, 6.074, 12.298], [8.602, 1.874, 5.412], [4.127, 3.384, 9.591], [1.222, 7.476, 7.675], [6.362, 3.542, 5.352], [3.753, 7.246, 6.776], [2.174, 0.802, 6.566], [2.866, 7.573, 12.978], [5.979, 4.816, 6.282], [10.334, 9.829, 8.161], [5.356, 10.391, 7.451], [4.13, 4.898, 8.878], [1.809, 9.721, 6.538], [2.422, 7.124, 14.463], [7.818, 3.973, 15.232], [3.577, 0.885, 5.745], [9.3, 0.701, 10.259], [8.496, 4.947, 14.154], [9.936, 9.816, 13.378], [8.545, 7.534, 8.131], [7.642, 5.484, 22.049], [2.249, 3.823, 19.165], [2.39, 6.603, 22.345], [2.619, 6.846, 20.182], [9.481, 6.966, 20.011], [9.392, 1.351, 22.346], [9.576, 0.61, 16.362], [7.64, 8.01, 21.856], [3.481, 9.274, 17.872], [4.14, 4.019, 23.445], [4.132, 2.763, 21.862], [5.891, 7.976, 23.808], [2.39, 1.354, 22.347], [7.557, 9.006, 16.11], [5.892, 6.602, 22.34], [4.14, 9.268, 23.443], [2.393, 5.169, 23.875], [0.561, 1.658, 18.136], [0.634, 9.12, 18.097], [0.638, 8.009, 21.859], [7.471, 7.83, 19.751], [2.096, 0.096, 18.453], [4.175, 2.682, 19.64], [5.894, 5.168, 23.869], [0.639, 2.76, 21.864], [0.902, 6.234, 18.23], [7.503, 0.581, 19.585], [5.892, 1.352, 22.345], [9.392, 2.724, 23.817], [2.388, 7.976, 23.815], [5.891, 10.416, 23.872], [2.392, 10.418, 23.873], [4.14, 0.237, 22.053], [7.64, 2.76, 21.861], [5.057, 4.111, 18.656], [9.428, 5.648, 17.921], [5.747, 5.661, 17.583], [0.583, 2.718, 19.806], [4.238, 8.312, 19.707], [3.784, 1.524, 17.95], [6.104, 9.42, 19.804], [0.641, 9.265, 23.444], [7.642, 9.264, 23.442], [9.392, 10.414, 23.873], [7.553, 1.582, 17.891], [5.291, 8.816, 15.035], [6.325, 3.496, 14.863], [9.462, 9.224, 16.879], [8.444, 9.395, 18.728], [7.642, 0.235, 22.055], [2.077, 4.724, 17.404], [9.244, 2.426, 17.301], [9.39, 7.973, 23.811], [0.95, 7.79, 19.693], [8.722, 2.593, 15.252], [7.643, 4.018, 23.442], [5.794, 1.57, 20.194], [9.39, 5.167, 23.871], [2.811, 3.184, 16.124], [0.642, 4.016, 23.448], [2.351, 1.49, 20.164], [5.89, 2.727, 23.813], [3.668, 5.684, 16.71], [0.642, 0.233, 22.054], [0.643, 5.482, 22.055], [2.39, 2.727, 23.818], [9.393, 6.601, 22.342], [4.132, 8.012, 21.859], [2.318, 9.349, 20.042], [4.14, 5.486, 22.054], [9.33, 1.359, 20.228], [7.545, 6.337, 18.386], [10.34, 9.056, 14.738], [3.712, 7.891, 16.181], [5.959, 0.221, 13.044], [6.219, 6.49, 15.752], [4.99, 7.38, 18.051], [9.758, 2.786, 11.873], [6.891, 0.716, 15.118], [3.866, 0.632, 13.07], [7.19, 9.487, 11.741], [5.785, 6.864, 20.314], [8.38, 4.576, 11.853], [4.418, 4.056, 13.687], [6.154, 5.086, 12.051], [9.536, 6.899, 14.347], [0.257, 4.182, 16.544], [7.987, 4.382, 16.824], [0.844, 2.269, 14.782], [9.513, 7.112, 16.51], [2.171, 0.66, 16.141], [9.655, 3.835, 18.929]]}, "structure_after_r2SCAN": {"cell_angstrom": [10.5, 10.5, 29.0], "elements": "O O O O Si O O Si Si Si O O Si O O O O Si Si O O O O O Si Si O Si O O O O O Si Si Si O Si Si Si Si O O O O O O Si O O O O O O O O O O Si Si Si O O Si O O Si O O O Si O O O Hf O O Hf O O O Hf O O Hf O Hf Hf O O O O Hf Hf Hf O O O Hf Hf O O O O O O O Hf Hf Hf Hf O O Hf Hf O O O O Hf O O Hf Hf O Hf O Hf O O O Hf O O O O O O Hf O O O O O O Dy O O O O Nd Dy Nd O Dy Nd O Dy O O Nd O O O", "tags": "01001011111001110110111010011010100000000111001001101010000100000110111021211212122221222112111221122222221111111222111112112112121212122222121111111111111111111111", "positions_angstrom": [[6.782, 2.084, 7.365], [5.952, 7.67, 11.35], [2.41, 1.189, 8.162], [6.141, 0.869, 5.125], [0.335, 7.294, 11.327], [6.708, 7.78, 6.393], [1.922, 7.472, 11.511], [10.418, 1.439, 11.288], [9.426, 6.298, 8.968], [7.015, 7.912, 14.864], [3.4, 8.787, 13.319], [4.824, 8.987, 5.246], [7.979, 6.825, 6.811], [5.097, 2.428, 11.902], [3.998, 6.175, 12.521], [10.419, 7.267, 9.802], [10.348, 5.186, 8.047], [2.339, 0.535, 9.61], [5.33, 6.228, 11.44], [9.706, 1.882, 7.767], [1.213, 1.43, 10.33], [8.72, -0.028, 13.234], [8.412, 5.48, 9.864], [5.014, 4.557, 7.562], [4.759, 2.104, 10.39], [10.426, 5.354, 6.431], [1.465, 5.712, 5.979], [3.736, 1.638, 16.011], [2.071, 9.462, 9.263], [2.702, 5.34, 8.257], [2.814, 2.249, 13.243], [10.083, 3.88, 5.875], [0.539, 0.51, 12.571], [9.359, 0.531, 8.601], [7.016, 2.098, 5.752], [4.957, 0.007, 5.853], [5.346, 5.989, 5.303], [6.513, 0.741, 8.222], [1.21, 9.049, 7.885], [5.143, 7.518, 5.913], [9.977, 2.309, 6.221], [4.708, 5.92, 9.941], [10.096, 8.626, 11.987], [4.915, 1.295, 14.974], [9.336, 6.486, 5.936], [7.905, 10.429, 8.24], [3.683, 0.794, 10.5], [2.366, 6.455, 7.13], [0.948, 1.643, 5.886], [7.97, 7.784, 13.544], [6.02, 1.302, 9.66], [7.331, 5.355, 7.001], [10.262, 6.014, 12.111], [8.602, 1.874, 5.412], [4.116, 3.374, 9.594], [1.222, 7.476, 7.675], [6.362, 3.542, 5.352], [3.753, 7.246, 6.776], [2.174, 0.802, 6.566], [2.824, 7.324, 12.883], [5.979, 4.816, 6.282], [10.334, 9.829, 8.161], [5.356, 10.391, 7.451], [4.13, 4.898, 8.878], [1.809, 9.721, 6.538], [2.011, 6.723, 14.157], [7.974, 4.059, 15.045], [3.577, 0.885, 5.745], [9.321, 0.686, 10.255], [8.714, 4.992, 13.978], [10.141, 9.767, 13.19], [8.545, 7.534, 8.131], [7.869, 5.478, 21.62], [2.517, 3.807, 18.683], [2.617, 6.597, 21.917], [2.845, 6.817, 19.764], [9.716, 6.927, 19.584], [9.619, 1.345, 21.918], [9.809, 0.648, 15.943], [7.866, 8.004, 21.428], [3.712, 9.262, 17.444], [4.367, 4.013, 23.017], [4.359, 2.756, 21.434], [6.117, 7.969, 23.38], [2.616, 1.348, 21.918], [7.783, 9.091, 15.775], [6.119, 6.595, 21.912], [4.366, 9.262, 23.015], [2.62, 5.163, 23.447], [0.816, 1.628, 17.731], [0.88, 9.134, 17.71], [0.864, 8.003, 21.431], [7.667, 7.853, 19.349], [2.34, 0.088, 18.061], [4.412, 2.69, 19.228], [6.12, 5.161, 23.44], [0.865, 2.754, 21.436], [1.169, 6.233, 17.796], [7.725, 0.58, 19.182], [6.118, 1.346, 21.917], [9.618, 2.718, 23.388], [2.615, 7.97, 23.386], [6.117, 10.41, 23.443], [2.618, 10.412, 23.444], [4.367, 0.231, 21.625], [7.867, 2.754, 21.433], [5.286, 4.078, 18.209], [9.601, 5.711, 17.719], [5.935, 5.631, 17.111], [0.889, 2.715, 19.378], [4.458, 8.28, 19.259], [4.056, 1.466, 17.608], [6.298, 9.407, 19.327], [0.867, 9.259, 23.016], [7.868, 9.258, 23.014], [9.618, 10.408, 23.445], [7.766, 1.531, 17.472], [5.559, 8.576, 14.733], [6.406, 3.74, 14.894], [9.702, 9.258, 16.532], [8.703, 9.399, 18.393], [7.868, 0.229, 21.626], [2.329, 4.742, 16.917], [9.457, 2.429, 16.965], [9.616, 7.967, 23.383], [1.206, 7.777, 19.265], [8.772, 2.609, 14.95], [7.869, 4.012, 23.013], [6.032, 1.57, 19.783], [9.616, 5.161, 23.442], [3.192, 3.159, 15.769], [0.868, 4.01, 23.02], [2.597, 1.483, 19.763], [6.116, 2.721, 23.385], [3.912, 5.681, 16.053], [0.868, 0.227, 21.625], [0.869, 5.476, 21.627], [2.616, 2.72, 23.39], [9.619, 6.595, 21.914], [4.359, 8.006, 21.431], [2.569, 9.327, 19.642], [4.366, 5.48, 21.626], [9.546, 1.386, 19.781], [7.685, 6.33, 18.061], [10.594, 9.006, 14.526], [3.808, 7.947, 15.71], [6.195, 0.143, 12.836], [6.812, 6.434, 15.488], [5.063, 7.282, 17.589], [9.844, 2.801, 11.846], [7.245, 0.725, 14.857], [4.093, 0.4, 12.991], [7.4, 9.223, 11.722], [5.976, 6.884, 19.892], [8.513, 4.612, 11.786], [4.468, 3.918, 13.637], [6.229, 5.016, 12.022], [10.063, 6.755, 14.212], [0.629, 4.076, 16.001], [8.354, 4.353, 16.621], [1.083, 2.237, 14.572], [9.709, 7.156, 16.297], [2.464, 0.637, 15.777], [10.003, 3.867, 18.525]]}, "notes_on_the_results": {"known_limit": "Where our DFT code holds a lanthanide's 4f shell in the core, it uses pslibrary's PAW files with an added f projector. That projector was set by agreement with VASP, so a repeat in VASP isn't wholly independent. "}, "run_times": ["melt and quench of 2 cells with the learned potential PET-MAD, 64 runs (164 atoms): 3,372 to 6,911 s each on 4 vCPUs (AMD EPYC).", "r²SCAN relaxation in our DFT code, 128 runs (164 atoms): 130 to 1,704 s each on 16 vCPUs (AMD EPYC, Intel Xeon).", "HSE06 single point in our DFT code, 4 runs (164 atoms): 450 to 790 s each on 16 vCPUs (AMD EPYC)."]}